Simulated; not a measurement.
{"formula": "K3Sb", "space_group": "Fm-3m", "property": "surface energy and band edges", "of": {"face": "(1 0 0)", "termination": "half a plane of K, with KSb at 2.10 Å beneath it as cut"}, "method": {"name": "r²SCAN+rVV10 on a slab, with HSE06 for the band edges that are marked so", "program": "dft", "known_error": "In our tests on ten faces, ionisation energies were on average 0.4 eV off in HSE06 and 0.8 in r²SCAN, and up to 1.1 and 1.7 too low (MgO), and seven faces' affinities 0.3 and 0.4 eV off on average, and up to 0.9 and 1.2; the surface energy is untested."}, "notes": ["The band edges are the crystal's own, and leave out the face's states in the gap.", "The cut leaves half of one plane on each side, and a face that ends in a whole plane can have very different values.", "The cut breaks 11.4 K–Sb (3.63 Å) bonds per nm², besides 22.8 K–K (3.63 to 4.19 Å) and 5.7 K–Sb (4.19 Å) contacts, for the two new faces together.", "The slab is bare and stoichiometric. A learned potential (PET-OMat) chose its cut and starting positions, from which r²SCAN+rVV10 relaxed it, with its middle held. A reconstruction may have been missed.", "The remaining notes are on the crystal's structure and ground state.", "The gap in r²SCAN+rVV10 is typically 20 to 30% too narrow, by our tests.", "With spin–orbit coupling a gap in r²SCAN+rVV10 is usually too narrow, so it needn't be nearer the real one than the gap without."], "caution": "Some of these results are doubtful; see the notes after them.", "structure": {"cell": {"a": 8.382}, "sites": [["K", "4a", 0, 0, 0], ["K", "8c", 0.25, 0.25, 0.25], ["Sb", "4b", 0.5, 0.5, 0.5]], "relaxed_in": "r²SCAN+rVV10", "starting_structure": "a measured one from the Crystallography Open Database", "slab": {"atoms": 48, "thickness_A": 25.1, "surface_cell": {"a": 8.38, "b": 8.38, "gamma": 90.0}}}, "values": {"surface_energy_J_per_m2": 0.42, "ionisation_energy_eV": 2.03, "electron_affinity_eV": 0.62, "ionisation_energy_hse06_eV": 2.08, "electron_affinity_hse06_eV": 0.61, "gap_at_face_eV": 0.45, "empty_surface_states_below_conduction_bottom_eV": 0.95, "tensile_surface_stress_averaged_over_directions_N_per_m": 0.3, "outer_atoms_move_out_from_slab_middle_A": {"K": -0.13}}, "measured": ["Measured on K3Sb (cubic, Fm-3m): electron affinity 0.9 eV (p-type photocathode).", "Measured on K3Sb (cubic, Fm-3m): electron affinity 0.9 eV (p-type).", "Measured on K3Sb (phase not stated): ionisation energy 2.6 eV (film, effective photoemission threshold of photocathode).", "Measured on K3Sb (phase not stated): ionisation energy 2.6 eV (film, photoelectric threshold energy, photoemission threshold)."], "ground_state": {"method": "r²SCAN+rVV10", "program": "dft", "energy_above_hull_meV_per_atom": 0, "magnetic_order": "none"}, "notes_on_the_results": {"notes": ["Relaxing moves K atoms by up to 1.2 Å, so the values are of a face that has rearranged, and may no longer end as it was cut.", "The values leave out spin–orbit coupling, which takes the crystal's gap from 1.40 to 1.27 eV, and can move both band edges."]}, "run_times": {"this_property": ["The learned potential PET-OMat, first guess at the structure, which DFT may not use (4 atoms): 10 s on 4 vCPUs (AMD EPYC).", "The learned potential PET-OMat, screening and relaxations of candidate slabs, 3 runs (at most 128 atoms): from 43 s (1 face) to 2.2 min (9 faces) on 16 vCPUs, summing to 3.9 min.", "r²SCAN+rVV10 relaxation in a fixed cell, 5 runs (cell with vacuum): from 20 s (20 atoms, 6 k-points, 5 steps) to 62 s (48 atoms, 9 k-points, 5 steps) on 16 vCPUs (Intel Xeon), summing to 3.4 min.", "r²SCAN+rVV10 single point, 5 runs (cell with vacuum): from 13 s (28 atoms, 20 k-points) to 87 s (48 atoms, 16 k-points) on 16 vCPUs, summing to 3.2 min.", "r²SCAN+rVV10 single point, 5 runs: from 10 s (4 atoms, 240 k-points) to 57 s (32 atoms, 4 k-points, cell with vacuum) on 4 vCPUs (Intel Xeon), summing to 2.1 min.", "r²SCAN+rVV10 single point with band energies, 2 runs (cell with vacuum): 78 s (28 atoms, 20 k-points, bands at 22 k-points) and 1.7 min (48 atoms, 16 k-points, bands at 16 k-points) on 16 vCPUs (Intel Xeon).", "r²SCAN+rVV10 single point with band energies, 2 runs (4 atoms, bands at 1 k-point): 3 s (5×5×5 k-mesh) and 6 s (4×4×4 k-mesh) on 4 vCPUs (Intel Xeon).", "HSE06 single point, 3 runs: from 7 s (4 atoms, 5×5×5 k-mesh) to 95 s (32 atoms, 4 k-points, cell with vacuum) on 16 vCPUs (Intel Xeon), summing to 2.9 min.", "Together these used 4.5 vCPU-hours.", "These runs were for 3 cuts of its faces together."]}}